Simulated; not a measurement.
{"formula": "Fe5O3F7", "space_group": "C2", "property": "orbital make-up of the electronic states", "method": {"name": "r²SCAN+U (U = 2.5 eV on Fe), with Löwdin's projections of the states", "program": "our DFT code", "known_error": "In our tests on eleven compounds of Cr to Ni, VASP's U, which acts on other orbitals than our DFT code's, gave the d states 1 to 9 points more of the valence edge, in one made the lowest empty state another band's, and moved the d states' centre up by up to 0.4 eV and the anion's p down by up to 0.6 in the five where those were compared, while another choice of orbitals often changes a share by 10 to 60% of itself."}, "notes": ["Our DFT code projects the states on free atoms' orbitals, made orthogonal by Löwdin's method, and our own script averages over energy, so counts and shares are approximate.", "A shell's centre is the mean energy of the middle 80% of its filled states, over all its element's atoms, and its marks are the means around their 10% and 90% points. Its count includes its share of the bonds, so a formally empty shell has one too.", "What a shell has below the lowest energy that is counted, as in the 2s bands of N, O and F, is left out, so its count can be short.", "Energies are from the valence-band top, and states are counted down to −12 eV. A shell may have gaps between its marks, so its centre is a mean and needn't be a level. Weight in a distant band can pull a mark far out, and the centre too.", "The U lowers the filled states of the shell that it acts on and raises the empty ones, so these figures depend on its size.", "The shares of the highest filled and the lowest empty state are means over any states that are degenerate with them. Those within 0.3 eV can differ, since a flatter band nearby can outweigh that state.", "The rest of the states lies in shells that aren't named, such as most elements' outer s, or in no orbital, as between the atoms. Most metals' empty p shells aren't projected on, so their neighbours' counts and shares take in part of that weight.", "The remaining notes are on the crystal's structure and ground state.", "In our tests on five chlorides and bromides, the gap in r²SCAN with a U was up to 1.5 eV too narrow. We have tested no fluoride, whose gap may be several eV too narrow.", "r²SCAN+U can choose the wrong magnetic order, or give one to a crystal that really has none."], "caution": "The crystal's structure or ground state is in some doubt; see the notes after the results.", "structure": {"cell": {"a": 6.581, "b": 6.721, "c": 15.565, "beta": 89.79}, "sites": [["Fe", "2a", 0, 0, 0], ["Fe", "2b", 0, 0.4727, 0.5], ["Fe", "4c", 0.0014, 0.0224, 0.3942], ["Fe", "4c", 0.0263, 0.4905, 0.6931], ["Fe", "4c", 0.0287, 0.5003, 0.8989], ["Fe", "4c", 0.0214, 0.9971, 0.1997], ["O", "4c", -0.0017, 0.3115, 0.4003], ["O", "4c", 0.1791, 0.9986, 0.0979], ["O", "4c", 0.1964, 0.999, 0.2931], ["F", "2a", 0, 0.2941, 0], ["F", "2a", 0, 0.7055, 0], ["F", "4c", 0.0035, 0.7021, 0.599], ["F", "4c", 0.007, 0.2965, 0.7955], ["F", "4c", 0.0087, 0.7006, 0.7941], ["F", "4c", 0.2029, 0.0079, 0.5009], ["F", "4c", 0.2115, 0.9996, 0.9007], ["F", "4c", 0.2155, 0.0023, 0.7124]], "relaxed_in": "r²SCAN+U (U = 2.5 eV on Fe)", "starting_structure": "a calculated one from the Materials Project"}, "values": {"filled_shells": {"Fe 3d": {"electrons_per_atom": 5.8, "centre_eV": -5.55, "lower_mark_eV": -8.5, "upper_mark_eV": -1.5}, "O 2p": {"electrons_per_atom": 5.2, "centre_eV": -3.71, "lower_mark_eV": -7.0, "upper_mark_eV": -2.0}, "F 2p": {"electrons_per_atom": 5.7, "centre_eV": -5.79, "lower_mark_eV": -7.8, "upper_mark_eV": -4.0}}, "shares_within_0.3_eV_of_the_valence_band_top_percent": {"Fe 3d": 94, "F 2p": 3, "O 2p": 2, "the rest": 1}, "shares_within_0.3_eV_of_the_conduction_band_bottom_percent": {"Fe 3d": 94, "F 2p": 3, "O 2p": 1, "the rest": 1}, "shares_of_the_highest_filled_state_percent": {"Fe 3d": 94, "O 2p": 3, "F 2p": 2, "the rest": 1}, "shares_of_the_lowest_empty_state_percent": {"Fe 3d": 96, "F 2p": 4}}, "ground_state": {"method": "r²SCAN+U", "program": "our DFT code", "energy_above_hull_meV_per_atom": 35, "magnetic_order": "ferrimagnetic"}, "notes_on_the_results": {"notes": ["The remaining notes are on the crystal's structure and ground state.", "The electrons with a U may settle in several states, and this is the lowest that a search found in this cell."]}, "run_times": {"this_property": ["Our DFT code, r²SCAN+U single point with density of states (30 atoms, 108 k-points, 576-point k-mesh for the density of states, spin-polarised): 8.7 min on 16 vCPUs (Intel Xeon)."]}}